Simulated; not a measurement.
{"film": "amorphous InGaZnO₄ of low density (5.53 g/cm³)", "defect": "one H in an oxygen vacancy", "method": "Plane-wave PAW DFT in VASP 6.6.1, with the potentials In_d, Ga_d_GW, Zn, O and H, at 450 eV, in a periodic amorphous cell of about 72 metal atoms, made self-consistent at the one k-point (¼, ¼, ¼). Each run begins with a rough one in PBEsol, which in a charged cell gives a BRMIX warning, as it starts from neutral atoms. Every run is a single point at a structure that r²SCAN relaxed in our DFT code, in a cell that a learned potential had quenched. A defect's structure is a minimum from a search about one site. It needn't be the lowest there, nor its charge the stable one. The cell has one defect for about 100 O, and a uniform background cancels any charge. Its O are matched to the perfect film's by the least movement, which also names any vacant site, and a distance from the defect is from the nearest of that site and its H. r²SCAN and LAK are meta-GGAs, and HSE06 is a screened hybrid. A shift is a core electron's binding energy, as XPS sees it, less its element's mean in the perfect cell. An initial-state shift has no hole, and is that of the depth of r²SCAN's 1s level, for the metals too. A shift with the hole comes from the cost in total energy of taking an electron from one atom's O 1s, In 3d, Ga 2p or Zn 2p shell and out of the cell, while the valence electrons relax, without spin, and the atoms and the other core electrons are held. That cost less the 1s level's depth is set against its mean over eight O, or two atoms of that metal, drawn at random from the perfect cell, and the difference is added to the initial-state shift. A defect's cell is aligned with the perfect one on the levels of the half of the atoms that lie furthest from the defect. The atoms described are any hydroxyl's O, the nearest metal to any H on metal and, where electrons are trapped, the nearby metal or pair of metals whose spheres gain most s electrons in r²SCAN. Beside an H, those must also match the metals that hold the electrons in our DFT code. If that leaves no O or no metal, the most changed one is added, which is that within 4 Å whose 1s level the defect moves most, up or down. In, Ga and Zn count as bonded to O within 2.65, 2.35 and 2.5 Å, and to H within 2.45, 2.2 and 2.25, and H to O within 1.3.", "film's_making": "The film is modelled by 8 cubic, periodic and stoichiometric cells of 168 atoms, with no surface and no hydrogen of their own. A learned potential cooled each from a melt, at 10 K/ps from 1,900 to 700 K, in a swollen box that it then released, which left it less dense, with wider voids. r²SCAN relaxed the cells to zero pressure, though a cube keeps a shear stress of about 1 GPa, and aged them: it put a vacancy (neutral, and +2) or a proton at each O, or a hydride beside each metal atom, relaxed, undid that and relaxed again, and kept any form that was over 0.04 eV lower with no O–O or metal–metal bond. A wider search can still find lower ones. A sputtered or ALD film isn't made so, and its structure may differ.", "known_errors": "An initial-state shift can have the wrong sign beside a defect: in our first 450 or so defects, r²SCAN's hole added 0.4 to 1.0 eV at a hydroxyl, and took 0.3 to 1.0 eV from a metal with trapped electrons, 0.2 ± 0.1 from a hydride's metal and 0.1 ± 0.2 from an O beside a vacancy. Beside a charged defect that was alone, with no free carriers, the shifts would be roughly 0.2 eV higher for each positive charge and lower for each negative one, which can be 100% of them, and that isn't added. The few drawn atoms leave the zero of the shifts with a hole unsure by about 0.04 eV, or 8% of a shift of 0.5 eV. In five defects' cells, a cutoff of 600 eV or four k-points moved r²SCAN's shifts by at most 0.01 eV, or 2% of their mean size. Between gases, such shifts were within about 5% of those of PySCF with all electrons, though each metal had only two or three gases. No larger cell was tried, and no second code has repeated a film.", "lab_check": "Against hydroxyls' measured O 1s shifts in eight crystalline hydroxides and oxyhydroxides, r²SCAN's were 14% (0.16 eV) off on average, mostly too small, which passes our bar of 25%. LAK's and HSE06's were 12% off. In amorphous InGaZnO₄, ZnGa₂O₄ and ZnAl₂O₄, seven separations of O 1s from a metal's line, less the same in that metal's own oxide, were 92% (0.23 eV) off in r²SCAN, which misses that bar, though the sources themselves scatter by 0.1 to 0.3 eV. The shifts of metal–metal bonds in GaSe and InSe had the right sign and were 33% too small, but are too few for a test. No shift at a vacancy or a hydride was checked.", "series": "XPS shifts: single H atoms in oxygen vacancies in amorphous InGaZnO₄ of low density (5.53 g/cm³)", "cell": {"name": "cell 8, site 127", "atoms_with_no_defect": "In24 Ga24 Zn24 O96", "side_Å": 13.19, "film's_density_g/cm³": 5.53}, "charge": "−1", "hydrogen_is": "H on metal", "metals_about_the_vacant_site_in_the_perfect_film": "In4", "atoms_within_4_Å_of_the_defect_or_described_below,_by_their_numbers_in_this_cell,_xyz_in_Å": "the vacant site: 0.54 -2.31 -0.80; H 167: 0.00 0.00 0.00; In 13: 1.49 -1.02 0.18; In 19: 2.14 -3.18 -1.55; O 120: -1.93 -2.40 -0.68; In 8: -1.23 -1.72 -2.48; O 147: 0.46 -1.73 2.02; In 11: -2.71 -0.24 -0.15; In 23: -1.23 -2.83 1.22; O 157: 2.38 0.34 -1.39; O 91: 0.52 -0.97 -3.25; O 110: -0.22 1.82 -2.22; O 164: -2.19 -0.99 1.71; O 126: 1.03 -4.19 -3.05; In 6: -0.80 -0.11 2.86; Ga 32: 1.14 0.71 -2.69; O 83: -0.08 -4.63 1.17; O 103: 0.13 3.14 0.59; O 122: -2.44 -0.07 -2.25; O 78: -2.79 1.81 0.33; O 148: 3.02 -0.37 1.65; Ga 43: 0.35 3.27 -1.21; O 108: 2.17 -5.53 -1.00; Zn 49: -1.67 3.05 1.36; O 79: 3.76 -2.39 -2.78; O 163: -1.14 -5.66 -1.41; O 131: -1.28 1.92 3.02; O 156: -1.68 -3.32 -3.73; O 82: 4.04 -3.89 -0.56; O 160: 0.97 0.65 3.78; In 7: 1.90 -5.52 1.12", "about_this_form": ["A wider search in r²SCAN has since found a lower form at this site and charge.", "Its H is bonded as at charge +1, and metals nearby trap the two further electrons. Except in Ga-rich films with no In, such forms nearly always lie over their site's form at +1 in HSE06, even with the Fermi level at the conduction edge.", "The film doesn't go back once this defect is undone, so its changes include a lasting rearrangement."], "atoms": [{"line": "O 1s of atom 157", "is": "the most changed O within 4 Å", "neighbours_(and_how_many_O_each_metal_has)": "Ga at 1.81 Å (4 O), Ga at 1.83 Å (4 O), In at 2.26 Å (3 O)", "from_the_defect_Å": 2.77, "in_the_perfect_film": "Ga at 1.84 Å (4 O), Ga at 1.88 Å (4 O), In at 2.18 Å (5 O)", "moved_from_there_Å": 0.24, "initial-state_shift_in_r²SCAN_eV": 0.04, "of_which_the_change_from_the_perfect_film_eV": -0.66, "shift_with_the_hole_eV": {"r²SCAN": 0.12, "LAK": 0.14, "HSE06": 0.12}}, {"line": "In 3d of atom 13", "is": "a metal with a share of the trapped electrons", "neighbours": "O at 2.22, 2.23 and 2.26 Å; H at 1.82 Å; nearest metal In at 2.84 Å", "from_the_defect_Å": 1.82, "in_the_perfect_film": "O at 2.11, 2.11, 2.13, 2.15 and 2.18 Å; nearest metal In at 3.06 Å", "moved_from_there_Å": 0.54, "s_electrons_gained_in_r²SCAN": 0.12, "initial-state_shift_in_r²SCAN_eV": 0.34, "of_which_the_change_from_the_perfect_film_eV": -0.07, "shift_with_the_hole_eV": {"r²SCAN": -0.25, "LAK": -0.27, "HSE06": -0.28}}, {"line": "In 3d of atom 19", "is": "a metal with a share of the trapped electrons", "neighbours": "O at 2.12, 2.18, 2.25 and 2.41 Å; nearest metal In at 2.84 Å", "from_the_defect_Å": 1.97, "in_the_perfect_film": "O at 2.04, 2.11, 2.16, 2.21 and 2.21 Å; nearest metal In at 3.06 Å", "moved_from_there_Å": 0.36, "s_electrons_gained_in_r²SCAN": 0.13, "initial-state_shift_in_r²SCAN_eV": 0.18, "of_which_the_change_from_the_perfect_film_eV": -0.04, "shift_with_the_hole_eV": {"r²SCAN": -0.31, "LAK": -0.3, "HSE06": -0.34}}], "other_atoms_within_4_Å": {"columns": "the atom (and its neighbours), its distance from the defect in Å, its initial-state shift in r²SCAN, and the change in that from the perfect film, in eV", "rows": ["O 120 (In3, was In3Zn) 2.47 -0.34 0.02", "In 8 (4 O, was 5 O) 2.51 0.17 0.24", "O 147 (In3Zn) 2.70 -0.18 -0.18", "In 11 (5 O, was 4 O) 2.72 -0.61 -0.35", "In 23 (5 O, was 6 O) 2.74 -0.20 -0.12", "O 91 (InGaZn) 2.79 0.32 0.28", "O 110 (Ga2Zn) 2.88 -0.03 -0.11", "O 164 (In3) 2.95 -0.84 -0.55", "O 126 (In2Zn) 2.96 -0.53 -0.12", "In 6 (5 O) 2.97 -0.40 -0.32", "Ga 32 (4 O) 3.01 -0.08 -0.19", "O 83 (In3Ga) 3.10 -0.19 -0.03", "O 103 (Ga2Zn) 3.20 0.30 -0.11", "O 122 (In2Zn) 3.32 -0.46 -0.21", "O 78 (InGaZn) 3.34 -0.56 -0.27", "O 148 (InGa2) 3.46 0.46 -0.17", "Ga 43 (4 O) 3.51 -0.17 -0.02", "O 108 (In3Ga) 3.61 0.06 -0.57", "Zn 49 (4 O, was 5 O) 3.73 -0.41 -0.02", "O 79 (In2Ga) 3.78 -0.10 -0.49", "O 163 (In2Ga) 3.79 0.22 0.07", "O 131 (In3Zn) 3.80 -0.37 0.00", "O 156 (In3Zn) 3.81 0.72 0.32", "O 82 (In3Ga, was In4) 3.84 -0.31 -0.27", "O 160 (In2GaZn) 3.95 0.01 -0.03", "In 7 (6 O) 3.98 0.13 -0.06"]}, "initial-state_shifts_in_r²SCAN_of_the_cell's_95_O": {"mean_change_from_the_perfect_film_of_the_19_within_4_Å_eV": -0.16, "greatest_eV": {"here": 0.95, "at_the_same_sites_in_the_perfect_film": 1.15}, "number_over_+0.8_eV": {"here": 1, "at_the_same_sites_in_the_perfect_film": 2}}, "rough_addition_to_the_shifts_beside_the_defect_if_it_were_alone,_with_no_background_or_free_carriers,_as_a_point_charge_in_the_film's_calculated_static_permittivity_eV": -0.23, "mean_seconds_for_one_hole_on_16_vCPUs,_with_the_last_two_starting_from_r²SCAN's_orbitals": {"the start in PBEsol": 343, "r²SCAN": 554, "LAK": 775, "HSE06": 3199}, "run_times": ["r²SCAN ground state, with core levels and field gradients, in VASP, 2 runs (168 atoms): 925 to 982 s each on 16 vCPUs (AMD EPYC).", "single points with a core hole in r²SCAN, then LAK, then HSE06, in VASP, 3 runs (168 atoms): 4,252 to 5,781 s each on 16 vCPUs (AMD EPYC, Intel Xeon).", "LAK ground state, with core levels and field gradients, in VASP (168 atoms): 1,328 s on 16 vCPUs (AMD EPYC).", "HSE06 ground state, with core levels and field gradients, in VASP (168 atoms): 3,174 s on 16 vCPUs (AMD EPYC)."]}